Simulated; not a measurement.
{"formula": "BaCuZnSi2", "space_group": "I-4m2", "property": "plasma frequency and Fermi velocity", "method": {"name": "r²SCAN", "program": "The DFT code and BoltzTraP2 26.3.1", "known_error": "In our tests on 28 metals, its plasma frequencies missed the measured ones by 13% in the median and were mostly too high, most of all in the magnets Fe and FeSn, at 1.7 and 2.6 times the measured."}, "notes": ["BoltzTraP2 interpolated the bands from 180 irreducible k-points. The sums over the Fermi surface are at 300 K, without spin–orbit coupling. The plasma frequency is Drude's, unscreened. All electrons are taken to have one mean free path λ, which isn't calculated. Correlations that make electrons heavier are left out."], "structure": {"cell": {"a": 4.382, "c": 10.179}, "sites": [["Ba", "2a", 0, 0, 0], ["Cu", "2c", 0, 0.5, 0.25], ["Zn", "2d", 0, 0.5, 0.75], ["Si", "4e", 0, 0, 0.3779]], "relaxed_in": "r²SCAN", "starting_structure": "a calculated one from the Alexandria database"}, "values": {"plasma_frequency_eV": 4.68, "rms_fermi_velocity_1e5_m_per_s": 7.2, "resistivity_times_mean_free_path_1e-16_ohm_m2": 16.7, "lowest_plasma_frequency_eV": 4.32, "highest_plasma_frequency_eV": 4.85, "resistivity_times_mean_free_path_along_best_axis_1e-16_ohm_m2": 16.4, "resistivity_times_mean_free_path_along_worst_axis_1e-16_ohm_m2": 17.4}, "ground_state": {"method": "r²SCAN", "program": "dft", "energy_above_hull_meV_per_atom": 49, "magnetic_order": "none"}, "notes_on_the_results": {"notes": ["The plasma frequency is 4.85 eV in the ab plane and 4.32 along c, with a root mean square of 4.68. On their own k-mesh, these sums have 0.32 states per eV and atom at the Fermi level.", "The resistivity times λ is 16.4 × 10⁻¹⁶ Ω m² in the ab plane and 17.4 along c, with a harmonic mean of 16.7."]}, "run_times": {"this_property": ["r²SCAN single point with band energies, 3 runs (5 atoms, 512 k-points): from 14 s (bands at 89 k-points) to 24 s (bands at 180 k-points) on 4 vCPUs (AMD EPYC), summing to 61 s.", "BoltzTraP2, band interpolation and Boltzmann transport, 2 runs (5 atoms, 4 bands): 7 s (180 irreducible k-points) and 8 s (89 irreducible k-points) on 4 vCPUs (AMD EPYC).", "Together these used 5.1 vCPU-minutes."]}}